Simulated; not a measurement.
{"material": "amorphous SiO₂/largely crystalline HfO₂ with an oxide layer of 75% Sr and 25% Nd", "family": "dipole layers between amorphous silica and largely crystalline hafnia", "design": {"dopant": "Nd", "codopant": "Sr", "share": 75}, "added_cations_1e14_per_cm2": {"Nd": 1.81, "Sr": 5.44}, "method": "Learned potentials made this structure. NEP89 quenched the two films, and PET-MAD relaxed them, and then, with every mass set to 25 u, melted the middle of the stack at 5000 K, held it at 3200 K for 4.5 ps, cooled it to 1400 K in 9 ps and then to 100 K, and relaxed it. r²SCAN in our DFT code at 500 eV (PAW, Γ point, dipole correction) then relaxed it for up to 12 steps, towards 0.12 eV/Å. Atoms tagged 0 stayed where the potentials put them, and those tagged 2 moved as one body. The undoped stacks' and crystalline oxides' values were calculated beforehand in our DFT code, with the same PAW files. A threshold shift is the vacuum step of a blank, which is the same stack with a layer of HfO₂, less this stack's. The learned potential is poor for open 4f shells, so it melted La in place of Nd, and only the DFT relaxation tells the two apart. There Nd is trivalent, with its 4f electrons held in the core, so their levels are left out of the gap.", "check_against_measurements": "This method missed its check: for six elements, differences between mean shifts were 0.32 V off, where 0.25 was allowed and predicting no change gives 0.44. That supports a large change's direction, and not its size. The other quantities are unchecked. No measured shift was compared for Nd. Measured with Sr alone, in other stacks: the most negative of five caps of unknown dose (Kirsch et al., Applied Physics Letters, 2008), whose shifts were 0.25 to 0.6 V in size (Sivasubramani et al., VLSI Symposium 2007).", "limits": "There is no silicon channel, gate metal or fixed charge, and the layer was put at the interface by hand. The potentials have no explicit long-range electrostatics. PET-MAD's energies favour large dipoles more than r²SCAN's do, so it probably exaggerates differences between layers. The slab's free faces can set its gap. The melt's height is fixed by an assumed volume for each oxide, which the added thickness mostly repeats.", "note": "This is one small glass. Its step scatters from glass to glass by 0.6 to 1.2 V, depending on the layer, so only the mean of many is a prediction. A state's shares are as our DFT code divides it among the atoms, and another division would give other shares.", "caution": "Some of these results are doubtful; see the notes after them.", "zero_of_the_shifts": "The blank only adds HfO₂ to HfO₂, which should shift nothing, yet its vacuum step lies 0.26 ± 0.05 V from that of the stack with no layer, for an unknown cause. So the zero of these shifts is unsure by about that much, and those from the blank were mostly more negative than the measured ones.", "threshold_shift_of_all_cells_V": {"mean": -0.955, "standard_error": 0.083, "cells": 128, "mean_from_the_stack_with_no_layer": -0.69}, "r2SCAN": {"vacuum_step_hafnia_less_silica_eV": -0.962, "slab_gap_eV": 4.054, "highest_filled_state_shares": {"Si": 0.04, "O": 0.94, "Hf": 0.0, "Sr": 0.02, "Nd": 0.0}, "lowest_empty_state_shares": {"Si": 0.02, "O": 0.55, "Hf": 0.24, "Sr": 0.11, "Nd": 0.07}, "threshold_shift_V": -0.833, "largest_force_left_eV_per_angstrom": 0.063, "dopants": {"Nd": {"effective_coordination_number": 5.0, "oxygen_bond_angstrom": 2.343, "share_of_its_oxygens_on_Si": 0.7, "share_of_its_oxygens_on_Hf": 0.5}, "Sr": {"effective_coordination_number": 5.09, "oxygen_bond_angstrom": 2.524, "share_of_its_oxygens_on_Si": 0.48, "share_of_its_oxygens_on_Hf": 0.58}}, "Si_O_Si_bridges": 41, "oxygens_on_one_Si": 14, "O_O_bonds": 0}, "structure_from_the_learned_potentials": {"cell_angstrom": [10.5, 10.5, 29.0], "elements": "Si O O Si O O Si O O O O O O O O O O O Si Si O Si O O O O Si Si O O Si O O Si Si O Si O Si Si O O O O Si Si O O O O O O O Si Si O O O Si Si Si O O Si O O O Si O O O Si O O O O Hf O O O O Hf O O O O Hf O O O O O O Hf O Hf O O Hf O O O O Hf Hf Hf Hf Hf O Hf Hf Hf Hf O Hf Hf Hf O Hf O O O O Hf O Hf O O O O O O O O O O Hf O O Hf O Hf O O O O Sr O O Sr O Sr Nd Nd O O O Sr Sr O Sr", "tags": "00100110100011011001000010011011101100100111100001101101110010010111010111121121111211222212122221221222112121112122112211122111221212221122211211111111111111111", "positions_angstrom": [[9.808, 4.388, 5.957], [6.827, 3.411, 7.75], [9.978, 7.134, 11.987], [0.954, 9.727, 6.404], [6.502, 7.398, 5.408], [4.564, 6.715, 10.06], [2.958, 4.44, 9.099], [2.878, 5.903, 8.312], [8.54, 7.694, 9.739], [0.759, 0.532, 5.418], [5.803, 4.938, 5.96], [9.678, 7.114, 7.412], [4.165, 6.292, 12.74], [5.459, 10.314, 12.532], [9.866, 4.404, 7.571], [3.268, 8.529, 8.982], [8.076, 2.461, 12.096], [4.779, 7.23, 7.245], [6.358, 0.833, 6.392], [8.053, 3.814, 11.039], [8.28, 4.0, 5.562], [10.03, 7.358, 5.849], [0.396, 3.266, 5.464], [7.738, 0.859, 7.291], [6.624, 3.94, 10.266], [0.888, 8.255, 5.723], [6.811, 3.658, 6.154], [10.393, 10.432, 10.506], [3.12, 9.794, 11.35], [4.859, 0.7, 7.108], [10.437, 4.303, 9.061], [2.049, 6.886, 11.341], [8.248, 5.095, 11.956], [3.263, 0.778, 7.542], [5.844, 3.106, 9.035], [3.179, 4.649, 10.755], [3.914, 7.117, 8.588], [10.159, 9.804, 7.426], [6.571, 1.192, 15.7], [6.037, 6.415, 6.603], [4.265, 3.652, 8.569], [0.508, 4.896, 12.285], [3.417, 1.458, 13.043], [1.486, 3.707, 9.04], [3.59, 6.186, 11.269], [0.844, 1.93, 6.269], [7.196, 6.24, 7.762], [6.655, 10.052, 5.411], [10.175, 5.834, 5.282], [3.441, 9.521, 13.922], [0.168, 5.777, 9.753], [2.39, 1.992, 6.832], [1.015, 9.501, 9.795], [3.886, 10.456, 12.641], [7.415, 8.677, 5.805], [9.482, 9.538, 11.502], [9.334, 3.558, 10.012], [3.069, 0.677, 9.15], [9.21, 0.554, 7.938], [8.287, 7.394, 8.18], [8.697, 2.36, 13.651], [6.299, 2.237, 5.547], [8.869, 8.301, 5.161], [2.629, 9.751, 9.821], [10.222, 1.77, 7.468], [5.811, 1.619, 9.522], [7.787, 1.344, 14.603], [8.752, 8.072, 11.324], [7.6, 8.695, 7.448], [9.134, 0.41, 9.521], [2.43, 9.941, 7.072], [0.592, 6.124, 11.263], [5.076, 2.935, 19.011], [7.079, 1.823, 17.155], [7.463, 4.41, 17.733], [6.244, 9.058, 23.828], [9.393, 4.614, 18.24], [4.816, 5.394, 18.037], [2.746, 9.061, 23.83], [0.638, 8.349, 19.038], [9.705, 0.19, 20.23], [8.017, 1.054, 19.312], [3.416, 3.451, 16.881], [4.491, 6.655, 21.825], [8.027, 6.716, 14.704], [8.867, 6.495, 17.62], [4.489, 2.658, 23.402], [9.742, 6.619, 23.786], [0.993, 9.38, 22.016], [2.743, 3.806, 23.839], [10.09, 5.508, 19.934], [6.24, 1.365, 23.772], [5.805, 7.575, 16.583], [2.743, 10.495, 22.296], [0.985, 1.41, 21.817], [6.245, 10.496, 22.3], [4.489, 1.405, 21.816], [5.833, 10.296, 15.596], [9.744, 10.499, 22.302], [9.744, 9.063, 23.834], [10.177, 1.78, 13.82], [4.494, 9.378, 22.01], [7.993, 1.409, 21.82], [4.494, 7.912, 23.406], [0.776, 1.486, 19.678], [9.286, 5.576, 13.664], [0.99, 2.657, 23.407], [1.652, 4.663, 15.922], [6.238, 3.806, 23.829], [1.364, 6.592, 19.638], [7.233, 6.215, 16.44], [2.258, 9.428, 18.391], [7.996, 7.912, 23.407], [3.934, 0.263, 17.974], [6.241, 5.246, 22.305], [2.741, 5.247, 22.312], [3.327, 4.175, 18.781], [2.778, 8.778, 16.535], [0.993, 7.914, 23.411], [9.741, 1.367, 23.777], [2.512, 2.534, 19.62], [3.154, 7.675, 18.93], [8.657, 3.828, 14.334], [9.743, 5.249, 22.313], [7.996, 6.658, 21.824], [3.962, 7.046, 17.14], [1.803, 5.465, 17.958], [6.212, 0.381, 20.064], [7.994, 4.132, 22.019], [7.997, 9.38, 22.014], [2.768, 5.332, 20.307], [2.743, 6.618, 23.783], [3.166, 6.073, 15.591], [2.739, 1.364, 23.767], [0.992, 4.133, 22.024], [6.246, 6.616, 23.777], [5.683, 3.57, 17.085], [1.049, 0.589, 17.913], [4.488, 4.129, 22.014], [7.991, 2.66, 23.406], [9.74, 3.808, 23.839], [4.345, 1.191, 19.661], [2.211, 3.467, 14.49], [0.989, 6.66, 21.829], [0.438, 5.882, 14.814], [10.494, 3.799, 16.811], [9.769, 1.427, 16.44], [7.399, 8.178, 12.078], [6.008, 4.868, 15.596], [2.106, 7.554, 14.009], [8.432, 10.247, 18.044], [8.788, 8.238, 19.374], [3.552, 0.617, 15.685], [1.459, 2.685, 12.443], [5.37, 2.288, 15.417], [2.576, 0.044, 20.174], [0.576, 1.188, 11.116], [7.007, 0.277, 10.934], [5.97, 8.368, 13.941], [9.538, 2.546, 19.046], [4.514, 4.113, 13.908]]}, "structure_after_r2SCAN": {"cell_angstrom": [10.5, 10.5, 29.0], "elements": "Si O O Si O O Si O O O O O O O O O O O Si Si O Si O O O O Si Si O O Si O O Si Si O Si O Si Si O O O O Si Si O O O O O O O Si Si O O O Si Si Si O O Si O O O Si O O O Si O O O O Hf O O O O Hf O O O O Hf O O O O O O Hf O Hf O O Hf O O O O Hf Hf Hf Hf Hf O Hf Hf Hf Hf O Hf Hf Hf O Hf O O O O Hf O Hf O O O O O O O O O O Hf O O Hf O Hf O O O O Sr O O Sr O Sr Nd Nd O O O Sr Sr O Sr", "tags": "00100110100011011001000010011011101100100111100001101101110010010111010111121121111211222212122221221222112121112122112211122111221212221122211211111111111111111", "positions_angstrom": [[9.808, 4.388, 5.957], [6.827, 3.411, 7.75], [9.986, 7.138, 11.968], [0.954, 9.727, 6.404], [6.502, 7.398, 5.408], [4.566, 6.722, 10.058], [2.961, 4.443, 9.103], [2.878, 5.903, 8.312], [8.543, 7.704, 9.734], [0.759, 0.532, 5.418], [5.803, 4.938, 5.96], [9.678, 7.114, 7.412], [4.155, 6.332, 12.736], [5.424, 10.344, 12.498], [9.866, 4.404, 7.571], [3.283, 8.536, 8.974], [8.052, 2.511, 12.061], [4.779, 7.23, 7.245], [6.358, 0.833, 6.392], [8.04, 3.854, 11.009], [8.28, 4.0, 5.562], [10.03, 7.358, 5.849], [0.396, 3.266, 5.464], [7.738, 0.859, 7.291], [6.607, 3.974, 10.247], [0.888, 8.255, 5.723], [6.811, 3.658, 6.154], [10.408, 10.445, 10.49], [3.092, 9.781, 11.342], [4.859, 0.7, 7.108], [10.44, 4.318, 9.058], [2.047, 6.895, 11.323], [8.242, 5.146, 11.909], [3.263, 0.778, 7.542], [5.841, 3.116, 9.034], [3.184, 4.662, 10.757], [3.914, 7.117, 8.588], [10.159, 9.804, 7.426], [6.548, 1.24, 15.654], [6.037, 6.415, 6.603], [4.265, 3.652, 8.569], [0.507, 4.873, 12.228], [3.372, 1.523, 12.95], [1.486, 3.717, 9.039], [3.586, 6.203, 11.265], [0.844, 1.93, 6.269], [7.196, 6.24, 7.762], [6.655, 10.052, 5.411], [10.175, 5.834, 5.282], [3.399, 9.606, 13.902], [0.17, 5.799, 9.727], [2.39, 1.992, 6.832], [1.01, 9.498, 9.763], [3.85, 10.512, 12.602], [7.415, 8.677, 5.805], [9.512, 9.545, 11.498], [9.32, 3.581, 9.99], [3.074, 0.676, 9.145], [9.21, 0.554, 7.938], [8.287, 7.394, 8.18], [8.671, 2.409, 13.608], [6.299, 2.237, 5.547], [8.869, 8.301, 5.161], [2.62, 9.75, 9.809], [10.222, 1.77, 7.468], [5.816, 1.631, 9.522], [7.752, 1.396, 14.544], [8.768, 8.091, 11.312], [7.6, 8.695, 7.448], [9.133, 0.412, 9.518], [2.43, 9.941, 7.072], [0.596, 6.127, 11.24], [5.029, 2.976, 18.951], [7.077, 1.883, 17.09], [7.44, 4.458, 17.707], [6.214, 9.118, 23.771], [9.375, 4.655, 18.191], [4.786, 5.443, 18.0], [2.716, 9.121, 23.773], [0.608, 8.386, 18.976], [9.678, 0.243, 20.172], [7.995, 1.1, 19.263], [3.374, 3.526, 16.824], [4.46, 6.716, 21.769], [8.002, 6.746, 14.657], [8.868, 6.536, 17.553], [4.458, 2.718, 23.345], [9.712, 6.68, 23.73], [0.962, 9.44, 21.96], [2.712, 3.866, 23.783], [10.031, 5.552, 19.902], [6.21, 1.425, 23.716], [5.807, 7.623, 16.534], [2.712, 10.555, 22.24], [0.954, 1.47, 21.76], [6.214, 10.556, 22.243], [4.458, 1.465, 21.759], [5.82, 10.336, 15.553], [9.713, 10.56, 22.246], [9.714, 9.123, 23.778], [10.151, 1.822, 13.761], [4.463, 9.438, 21.954], [7.962, 1.469, 21.764], [4.464, 7.972, 23.35], [0.758, 1.512, 19.62], [9.272, 5.623, 13.63], [0.96, 2.718, 23.35], [1.612, 4.701, 15.889], [6.207, 3.867, 23.773], [1.315, 6.628, 19.596], [7.216, 6.249, 16.396], [2.228, 9.462, 18.33], [7.965, 7.972, 23.35], [3.918, 0.292, 17.934], [6.21, 5.306, 22.249], [2.711, 5.307, 22.255], [3.282, 4.221, 18.736], [2.787, 8.838, 16.473], [0.963, 7.974, 23.355], [9.71, 1.427, 23.72], [2.475, 2.58, 19.566], [3.116, 7.705, 18.86], [8.644, 3.874, 14.292], [9.712, 5.31, 22.256], [7.966, 6.718, 21.768], [3.97, 7.102, 17.101], [1.689, 5.446, 17.948], [6.185, 0.441, 20.014], [7.963, 4.192, 21.963], [7.966, 9.441, 21.958], [2.751, 5.401, 20.25], [2.712, 6.679, 23.726], [3.126, 6.125, 15.59], [2.708, 1.425, 23.711], [0.961, 4.193, 21.968], [6.215, 6.676, 23.72], [5.666, 3.615, 17.051], [1.027, 0.625, 17.842], [4.458, 4.189, 21.958], [7.96, 2.72, 23.35], [9.71, 3.869, 23.782], [4.317, 1.234, 19.612], [2.154, 3.506, 14.46], [0.958, 6.721, 21.772], [0.423, 5.934, 14.75], [10.432, 3.831, 16.726], [9.747, 1.474, 16.394], [7.418, 8.22, 12.072], [5.979, 4.909, 15.558], [2.116, 7.606, 14.003], [8.38, 10.286, 17.999], [8.749, 8.283, 19.332], [3.596, 0.598, 15.671], [1.406, 2.698, 12.462], [5.324, 2.312, 15.394], [2.537, 0.083, 20.108], [0.608, 1.201, 11.072], [7.004, 0.262, 10.927], [5.945, 8.393, 13.898], [9.525, 2.584, 18.98], [4.456, 4.134, 13.899]]}, "notes_on_the_results": {"known_limit": "Where our DFT code holds a lanthanide's 4f shell in the core, it uses pslibrary's PAW files with an added f projector. That projector was set by agreement with VASP, so a repeat in VASP isn't wholly independent. "}, "run_times": ["melt and quench of 2 cells with the learned potential PET-MAD, 64 runs (161 atoms): 1,930 to 5,712 s each on 4 vCPUs (AMD EPYC, Intel Xeon).", "r²SCAN relaxation in our DFT code, 128 runs (161 atoms): 146 to 1,354 s each on 16 vCPUs (AMD EPYC, Intel Xeon).", "HSE06 single point in our DFT code, 4 runs (161 atoms): 535 to 1,103 s each on 16 vCPUs (AMD EPYC, Intel Xeon)."]}